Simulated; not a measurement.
{"formula": "Sc8OsAg2", "space_group": "C2/m", "property": "relaxed structure and formation energy", "method": {"name": "r²SCAN", "program": "dft", "known_error": "On alloys and other crystals with few anions or none in our tests, it missed measured formation enthalpies by 0.05 eV per atom and volumes by 1.5% on average. Its competing phases and elements may have used any of our builds. Put on one zero, their energies agreed within 0.13 meV per atom in nine of ten, but about one magnetic run in fifty ended in another state."}, "notes": ["A learned potential took the relaxation's first steps, and DFT finished it. No distortion of lower symmetry was looked for, except any that an order of spins or orbitals brings, so the crystal may be unstable against one.", "The values with spin–orbit coupling rest on a further run, with no atom moved. All the others leave it out.", "The hull is built from a list of measured and predicted phases of these elements, in the same method. Most of those were relaxed by a learned potential and then loosely by DFT, which in a few left the potential's cell as it was.", "In our tests the cohesive energies of 22 transition metals missed by 0.4 eV per atom on average, and a compound carries its elements' errors in proportion.", "A label such as Sc1 counts that element's sites, in the structure's order.", "The formation energy is relative to hcp Sc (ferromagnetic in r²SCAN, unlike the real metal; the moments lower that metal by about 40 meV per Sc atom), hcp Os and fcc Ag.", "Our list of phases has no other structure of this formula, so none was compared."], "caution": "Some of these results are doubtful; see the notes after them.", "values": {"formation_energy_eV_per_atom": -0.252, "energy_above_hull_meV_per_atom": 0, "cohesive_energy_eV_per_atom": 4.44, "band_gap_eV": 0.0, "states_at_fermi_level_per_eV_per_atom": 0.3, "unenhanced_sommerfeld_coefficient_mJ_per_K2_per_mol_of_atoms": 0.7, "density_g_per_cm3": 5.38, "volume_Å3_per_atom": 21.5, "magnetic_order": "none", "formation_energy_with_spin_orbit_eV_per_atom": -0.251, "band_gap_with_spin_orbit_eV": 0.0, "states_at_fermi_level_with_spin_orbit_per_eV_per_atom": 0.29, "dimensions_of_bonding": 3, "is_polar": false, "nearest_neighbours_Å": {"Sc–Os": 2.68, "Sc–Ag": 2.71}, "neighbours": {"Sc1": "1 Os at 2.68 Å, 2 Ag at 3.03 Å and 8 Sc at 3.15 to 3.54 Å", "Sc2": "1 Os at 2.68 Å, 3 Ag (1 at 2.72 and 2 at 3.05 Å) and 9 Sc at 3.15 to 3.63 Å", "Sc3": "3 Ag (1 at 2.71 and 2 at 3.14 Å) and 10 Sc at 3.15 to 3.67 Å", "Sc4": "1 Ag at 2.77 Å, 2 Os at 2.87 Å and 8 Sc at 3.02 to 3.63 Å", "Os": "8 Sc (4 at 2.68 and 4 at 2.87 Å) [cube]", "Ag": "9 Sc at 2.71 to 3.14 Å"}, "lowest_mixture_of_other_formulas": [{"formula": "Sc2Ag", "space_group": "Fd-3m", "share_of_atoms": 0.545, "formation_energy_eV_per_atom": -0.195, "structure_is_from": "Alexandria"}, {"formula": "Sc11Os4", "space_group": "Fm-3m", "share_of_atoms": 0.341, "formation_energy_eV_per_atom": -0.391, "structure_is_from": "the Materials Project"}, {"formula": "Sc", "share_of_atoms": 0.114}], "energy_above_that_mixture_meV_per_atom": -12}, "structure": {"cell": {"a": 15.981, "b": 4.872, "c": 6.458, "beta": 109.84}, "sites": [["Sc", "4i", 0.0955, 0, 0.4313], ["Sc", "4i", 0.1617, 0, 0.9602], ["Sc", "4i", 0.3073, 0, 0.7131], ["Sc", "4i", 0.4739, 0, 0.2036], ["Os", "2a", 0, 0, 0], ["Ag", "4i", 0.3184, 0, 0.3034]], "relaxed_in": "r²SCAN", "before_relaxation": {"source": "a calculated one from the Open Quantum Materials Database", "space_group": "C2/m", "cell": {"a": 15.979, "b": 4.86, "c": 6.483, "beta": 109.8}, "sites": [["Sc", "4i", 0.0951, 0, 0.4311], ["Sc", "4i", 0.1612, 0, 0.9582], ["Sc", "4i", 0.3078, 0, 0.7156], ["Sc", "4i", 0.4745, 0, 0.2043], ["Os", "2a", 0, 0, 0], ["Ag", "4i", 0.3181, 0, 0.3043]]}}, "notes_on_the_results": {"notes": ["The states at the Fermi level are averaged over about 0.1 eV. Its bands overlap so little that this average may be what gives it most of them, so they and the Sommerfeld coefficient are only rough.", "The relaxed crystal is itself among the listed phases, one from OQMD.", "No lower state came from starting with parallel or opposed spins.", "It has no gap, as the valence and conduction bands overlap, by at least 0.16 eV.", "With spin–orbit coupling it has no gap, as the valence and conduction bands overlap by at least 0.15 eV. Without it there is none, as they overlap by at least 0.16 eV. The two overlaps come from different k-points, so a change in them needn't all be the coupling's."]}, "run_times": {"relaxation_and_ground_state": ["The learned potential PET-MAD, first guess at the structure, which DFT may not use (11 atoms): 14 s on 4 vCPUs (AMD EPYC).", "r²SCAN single point, 4 runs (11 atoms): from 7 s (144 k-points, light settings) to 12 s (48 k-points, spin-polarised) on 4 vCPUs (AMD EPYC), summing to 36 s.", "r²SCAN single point, 9 runs: from 6 s (11 atoms, 144 k-points, spin-polarised, light settings) to 54 s (22 atoms, 96 k-points, spin-polarised, light settings) on 16 vCPUs, summing to 3.8 min.", "r²SCAN relaxation (11 atoms, 200 k-points, 5 steps): 10 s on 16 vCPUs (AMD EPYC).", "r²SCAN single point with band energies, 2 runs (11 atoms, 200 k-points): 5 s (bands at 38 k-points) and 20 s (bands at 278 k-points) on 16 vCPUs.", "r²SCAN single point with band energies (11 atoms, 200 k-points, bands at 10 k-points): 11 s on 4 vCPUs (AMD EPYC).", "r²SCAN single point with density of states (11 atoms, 100 k-points, 800-point k-mesh for the density of states): 21 s on 16 vCPUs (Intel Xeon).", "r²SCAN+SOC single point with density of states (11 atoms, 100 k-points, 800-point k-mesh for the density of states): 31 s on 16 vCPUs (AMD EPYC).", "r²SCAN+SOC single point with band energies (11 atoms, 100 k-points, bands at 13 k-points): 11 s on 16 vCPUs (AMD EPYC).", "Together these used 91 vCPU-minutes."]}}